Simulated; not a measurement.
{"series": "Guests put into the same voids of amorphous W₄N, in which only the guest changes", "guest": "Sb", "host": "amorphous W₄N", "what": "One extra Sb atom, put in turn into each cell's roomiest void and the roomiest that lies 4.5 Å or more from that, and the lowest way that was found out of the place in which it comes to rest. That can be the site of a host atom, which it has pushed away. These are single hops, often uphill or with neighbours moving too, and not a path across the film.", "method": "Plane-wave PAW DFT in our DFT code, in neutral cells at the host's own lattice, with a Gaussian smearing of 0.1 eV and no vibrational terms. r²SCAN relaxed the atoms to about 0.025 eV/Å, and ran climbing-image elastic bands to 0.06, at the one k-point (¼, ¼, ¼) and without the program's default test that a top has only one unstable direction. Its energies are single points with a search for lower electronic states, on a shifted 2×2×2 mesh, with a smooth cutoff centred on 510 eV, and are extrapolated to no smearing. PBEsol and RPBE have the same structures, scaled to the host's volume in that functional, with no relaxation or search of their own, so a very low barrier can come out negative. They start from r²SCAN's state, or for a foreign guest from V to Ni afresh, with a moment on it.", "search": "The learned potential PET-MAD-S 1.6 let the guest fall, up to six times, to any lower state that it found within 2 Å or behind a barrier under 0.3 eV. It then pulled it in up to 16 directions until it rested in a well 2 Å or more away, and relaxed up to six of those paths. r²SCAN ran up to four of the lowest. From r²SCAN's start, another learned potential then made bands to up to 32 points around the guest, and r²SCAN ran up to three of the lowest. Where r²SCAN met a lower start, both searches proposed again from there, for up to six rounds in all. r²SCAN's lowest band from the last start that moves the guest 1.8 Å or more is given, with any that ends in a well preferred. In 2 of the voids a like guest's result pointed to a much lower path or site, so its path, or its whole structure with this guest in its place, was tried too, with more rounds from any lower start. ", "definitions": "The solution energy is the cell's with the guest, less the host's and that of an atom of the guest's element. Where the host relaxed to a lower state once the guest was taken out, that state is the reference (host_settled_by_eV). The barrier is the path's top over its start, and the top over the element is the sum of those two. Any settling of the glass along the path counts in its top and end. Where the guest's resting place includes the chief moves of a still lower state, which the same cell reached once a guest was taken out in another run, that one is the reference (host_settled_in_another_run_by_eV). An element's reference is its crystal, relaxed in each functional: rhombohedral Sb. A rate is (kT/h) exp(−barrier/kT), with that prefactor assumed, for a guest that is already at the start. It ignores the hop back, and so is no rate of diffusion. Neighbours lie within 0.45 Å of the sum of the two covalent radii. Charges and volumes are Bader's, and are null where the program warned of unstable basins at or beside the guest, and for Be, whose charges proved erratic. Moments are Hirshfeld's, and in a host that is otherwise no magnet a small one on the cell alone may be an artefact. atoms_near lists those within 3.6 Å of the guest, by their x, y and z from it in Å. band is at the one k-point, and gives each image's distance of the guest from its start in Å, and its energy in eV. Of the other bands, an unfinished one was usually stopped as too high, so its top is no saddle, and one to no well ends under 0.05 eV below its top. band's_warnings are the program's own codes. estimated_change_at_a_relaxed_volume_eV comes from the pressures and the bulk modulus, and isn't included in any value.", "lab_check": "This missed its check. It rests on three loose measurements of Cu's activation energy, with a mark of 25% on average. The last probably includes the energy of solution, and our mean top over the element is 58% under it. We found no value that we could use for amorphous Ta–N, Ta–Si–N, Ti–Si–N, W–N or a carbide. In 32 scored cases in metallic glasses the same barrier was on average 53% off, and too low in all. So these single hops' barriers and rates shouldn't be taken for those of long-range diffusion. No solution energy was checked.", "known_errors": "Sites differ, so in nitrides and carbides a case's mean solution energy has a standard error of about 0.24 eV (34% of its typical size), and its mean barrier one of 0.23 eV (18%). In other hosts those are 0.16 eV (26%) and 0.18 eV (16%). A missed path leaves a barrier too high, and a missed site leaves a solution energy too high and usually its barrier too low. A settling of the glass that no run exposed counts as binding, and leaves a solution energy too low. The later rounds of the search lowered the first round's top by over 0.1 eV in 161 of 791 voids. In 5% of hops the motion across the top is chiefly the host's, so the barrier of the guest's own step may differ. In 15 cases, a search twice as hard from another seed moved 90 solution energies by a mean of 0.24 eV (31% of their mean size): 22 down and 14 up by over 0.1 eV, and at worst by 2.0. It moved 88 barriers by a mean of 0.29 eV (22% of their mean size): 22 down and 24 up by over 0.1 eV, and at worst by 2.5. It moved those 15 cases' mean barriers by a mean of 0.16 eV (12% of their mean size). Going from the one k-point to the mesh moved 1309 barriers of voids and vacancies by a mean of 0.05 eV (5% of their mean size), and a 3×3×3 mesh then moved 16 voids' barriers by a mean of 0.02 eV (1% of their mean size). VASP's r²SCAN, on the same structures, differed from 23 barriers by a mean of 0.005 eV (0.5% of their mean size). The test of a top's order left 13 voids' barriers unchanged, 12 of them in metallic glasses. Three more, in trial cells of nitrides, gave no comparison, as the repeat found a lower start. No larger cell was tried.", "the_host": {"cells": "3 periodic cells with no surface, chosen from four or five for a low energy and no strong Bragg peak, though so small a cell can be partly ordered or demixed. Learned potentials quenched them from the melt (NEP89, under 1 GPa, at about 200 and 600 K/ps; PET-MAD-S 1.6 at about 1000 K/ps), with springs to keep hot anions from pairing. The learned PET-MAD-S 1.6 annealed each briefly and kept whichever of 550 or more local disturbances, swaps of unlike atoms among them, lowered it, and r²SCAN relaxed it to about zero stress. Such a glass can still settle further, and a deposited film can be more porous, less pure or crystalline.", "atoms_in_a_cell": {"N": 20, "W": 80}, "in_r²SCAN_without_spin": {"density_g_cm3": 17.42, "one_cell's_rough_bulk_modulus_GPa": 300, "states_at_the_Fermi_level_per_eV_and_atom": 0.53, "mean_Bader_charges_e": {"N": -1.56, "W": 0.39}}}, "over_the_voids": {"solution_energy_eV": {"count": 6, "mean": {"r²SCAN": 1.63, "PBEsol": 1.35, "RPBE": 1.64}, "r²SCAN's_range": [-0.21, 2.83], "r²SCAN's_standard_error": 0.53, "methods'_agreement_beyond_0.05_eV": {"on_each_member's_sign": {"agree": 5, "disagree": 0, "too_close_to_tell": 1}, "on_each_pair's_order": {"agree": 14, "disagree": 0, "too_close_to_tell": 1}}}, "barrier_eV": {"count": 6, "mean": {"r²SCAN": 1.95, "PBEsol": 1.92, "RPBE": 1.83}, "r²SCAN's_range": [0.55, 2.97], "r²SCAN's_standard_error": 0.35, "methods'_agreement_beyond_0.05_eV": {"on_each_member's_sign": {"agree": 6, "disagree": 0}, "on_each_pair's_order": {"agree": 15, "disagree": 0}}}, "top_over_the_element_eV": {"count": 6, "mean": {"r²SCAN": 3.58, "PBEsol": 3.28, "RPBE": 3.47}, "r²SCAN's_range": [5.46], "r²SCAN's_standard_error": 0.8, "methods'_agreement_beyond_0.05_eV": {"on_each_member's_sign": {"agree": 6, "disagree": 0}, "on_each_pair's_order": {"agree": 15, "disagree": 0}}}}, "voids": [{"cell": 1, "solution_energy_eV": {"r²SCAN": 2.83, "PBEsol": 2.52, "RPBE": 2.68}, "barrier_eV": {"r²SCAN": 1.87, "PBEsol": 1.91, "RPBE": 1.7}, "top_over_the_element_eV": {"r²SCAN": 4.7, "PBEsol": 4.43, "RPBE": 4.38}, "end_over_start_eV": {"r²SCAN": 1.73, "PBEsol": 1.81, "RPBE": 1.58}, "log10_of_the_hop's_rate_per_s": {"100 °C": {"r²SCAN": -12.4, "PBEsol": -12.8, "RPBE": -10.1, "spread": 2.7}, "400 °C": {"r²SCAN": -0.9, "PBEsol": -1.1, "RPBE": 0.4, "spread": 1.5}}, "in_r²SCAN": {"start's_distance_from_the_void_Å": 0.8, "at_the_start": {"neighbours": {"W": {"count": 11, "shortest_Å": 2.56, "mean_Å": 2.82}}, "charge_e": -0.57, "volume_Å³": 18.2, "moment_μB": 0.0, "atoms_near": "W 2.18 -0.33 1.31; W -2.17 -0.29 -1.43; W 2.07 -0.10 -1.73; W -0.77 2.23 1.32; W -0.82 2.01 -1.64; W -0.49 -2.49 1.14; W 0.12 -2.43 -1.37; W -2.52 -0.22 1.23; W 2.14 2.02 -0.20; W -0.06 -0.35 3.02; N -1.59 0.85 2.57; N -1.18 -1.53 -2.66; W 0.02 -0.03 -3.38; N 1.03 3.18 1.20"}, "host_atoms_displaced_over_1_Å_at_the_start": {"N": 2}, "rise_in_the_cell's_pressure_on_insertion_GPa": 4.4, "estimated_change_at_a_relaxed_volume_eV": {"solution_energy": -0.3, "barrier": -0.15}, "at_the_top": {"neighbours": {"W": {"count": 9, "shortest_Å": 2.54, "mean_Å": 2.78}}, "charge_e": -0.51, "volume_Å³": 19.3, "moment_μB": 0.0, "atoms_near": "W 1.96 -1.38 -0.85; W -2.15 1.01 -0.99; W 2.32 0.81 0.89; W -1.07 0.96 2.21; W -2.27 -1.52 -0.20; W -0.30 -1.16 -2.48; N 0.72 1.98 2.08; W 1.52 -1.53 2.09; W 1.52 1.21 -2.36; W -0.10 2.99 -0.96; N -1.48 -2.64 -1.70; W -0.12 -3.45 -0.42"}, "moving_most_across_the_top": "the guest", "at_the_end": {"neighbours": {"W": {"count": 9, "shortest_Å": 2.56, "mean_Å": 2.76}}, "charge_e": -0.56, "volume_Å³": 18.7, "moment_μB": 0.0}, "jump_Å": 2.17, "neighbours_left_behind": 5, "other_atoms_that_moved_over_1_Å": ["W 1.3"], "band": [[0.0, 0.0], [0.2, 0.32], [0.6, 0.99], [1.0, 1.62], [1.5, 1.92], [1.9, 1.81], [2.2, 1.71]], "other_bands'_tops_eV": ["1.92", "3.74 (unfinished)", "3.82 (unfinished)"], "moved_with_spin": false, "rise_in_the_cell's_pressure_from_start_to_top_GPa": 1.02}}, {"cell": 1, "took_the_site_of_a_host_atom": "W", "solution_energy_eV": {"r²SCAN": 1.85, "PBEsol": 1.66, "RPBE": 1.74}, "barrier_eV": {"r²SCAN": 2.97, "PBEsol": 3.0, "RPBE": 2.78}, "top_over_the_element_eV": {"r²SCAN": 4.82, "PBEsol": 4.66, "RPBE": 4.52}, "end_over_start_eV": {"r²SCAN": 1.76, "PBEsol": 1.69, "RPBE": 1.75}, "log10_of_the_hop's_rate_per_s": {"100 °C": {"r²SCAN": -27.2, "PBEsol": -27.6, "RPBE": -24.6, "spread": 3.0}, "400 °C": {"r²SCAN": -9.1, "PBEsol": -9.3, "RPBE": -7.6, "spread": 1.7}}, "in_r²SCAN": {"start's_distance_from_the_void_Å": 3.2, "at_the_start": {"neighbours": {"W": {"count": 11, "shortest_Å": 2.58, "mean_Å": 2.99}}, "charge_e": -0.19, "volume_Å³": 19.2, "moment_μB": 0.0, "atoms_near": "W 0.49 0.47 2.49; W -0.48 -2.18 -1.39; N -0.67 1.17 -2.28; W 1.11 2.55 0.22; W 2.24 -1.28 -1.12; W -1.11 -2.06 1.73; W -1.82 2.11 -0.96; N -2.27 -1.30 -1.40; W -2.61 0.25 1.48; W 3.03 0.12 0.95; N 0.14 2.44 2.07; W 1.47 -2.75 1.03; W 0.62 0.06 -3.23; W 2.60 1.31 -1.79; N -2.44 2.42 0.94"}, "host_atoms_displaced_over_1_Å_at_the_start": {"N": 1, "W": 2}, "rise_in_the_cell's_pressure_on_insertion_GPa": 4.76, "estimated_change_at_a_relaxed_volume_eV": {"solution_energy": -0.35, "barrier": -0.31}, "at_the_top": {"neighbours": {"W": {"count": 10, "shortest_Å": 2.73, "mean_Å": 2.9}}, "charge_e": -0.43, "volume_Å³": 20.6, "moment_μB": 0.0, "atoms_near": "W -2.17 1.66 -0.11; W 2.60 0.43 -0.78; W -1.82 -2.09 0.01; W 0.30 -1.72 2.17; W 0.95 -0.58 -2.60; N -0.52 2.79 0.34; W 0.83 -2.66 -0.71; W -2.12 -0.15 2.11; W 2.23 0.30 2.00; W 0.34 2.61 -1.56; W 1.47 2.72 0.91; W 2.92 -1.81 0.77"}, "moving_most_across_the_top": "W, 2.8 Å from the guest", "at_the_end": {"neighbours": {"W": {"count": 12, "shortest_Å": 2.58, "mean_Å": 2.9}}, "charge_e": -0.5, "volume_Å³": 18.2, "moment_μB": 0.0}, "jump_Å": 2.43, "neighbours_left_behind": 5, "other_atoms_that_moved_over_1_Å": ["W 2.3", "W 2.1", "N 1.2"], "band": [[0.0, 0.0], [0.5, 2.33], [0.8, 2.86], [0.9, 2.82], [1.9, 3.23], [2.3, 2.92], [2.4, 1.93]], "other_bands'_tops_eV": ["4.18 (unfinished)", "5.78 (unfinished)", "6.31 (unfinished)", "7.49 (unfinished)"], "moved_with_spin": false, "rise_in_the_cell's_pressure_from_start_to_top_GPa": 1.82}}, {"cell": 2, "took_the_site_of_a_host_atom": "W", "solution_energy_eV": {"r²SCAN": 2.8, "PBEsol": 2.58, "RPBE": 2.81}, "barrier_eV": {"r²SCAN": 2.65, "PBEsol": 2.63, "RPBE": 2.46}, "top_over_the_element_eV": {"r²SCAN": 5.46, "PBEsol": 5.21, "RPBE": 5.27}, "end_over_start_eV": {"r²SCAN": 1.16, "PBEsol": 1.21, "RPBE": 1.0}, "log10_of_the_hop's_rate_per_s": {"100 °C": {"r²SCAN": -23.0, "PBEsol": -22.6, "RPBE": -20.4, "spread": 2.6}, "400 °C": {"r²SCAN": -6.7, "PBEsol": -6.5, "RPBE": -5.3, "spread": 1.4}}, "host_settled_in_another_run_by_eV": {"r²SCAN": 0.21}, "in_r²SCAN": {"start's_distance_from_the_void_Å": 2.1, "at_the_start": {"neighbours": {"W": {"count": 13, "shortest_Å": 2.84, "mean_Å": 3.0}}, "charge_e": -0.13, "volume_Å³": 19.3, "moment_μB": 0.0, "atoms_near": "W 0.19 -1.34 2.50; W -1.74 2.19 0.51; W 0.36 -2.83 0.17; W 2.74 0.87 -0.26; W 0.51 2.50 -1.39; W -1.79 1.04 -2.12; W -0.56 -1.79 -2.32; W -2.12 -2.02 0.70; W -2.05 0.20 2.24; W 0.97 0.37 -2.89; W 2.50 -1.56 0.98; W 2.13 -1.63 -1.61; W 1.97 0.81 2.58; W 1.35 3.04 1.00; N -1.37 2.06 2.54"}, "host_atoms_displaced_over_1_Å_at_the_start": {"W": 3}, "rise_in_the_cell's_pressure_on_insertion_GPa": 4.21, "estimated_change_at_a_relaxed_volume_eV": {"solution_energy": -0.4, "barrier": -0.16}, "at_the_top": {"neighbours": {"W": {"count": 12, "shortest_Å": 2.45, "mean_Å": 2.94}}, "charge_e": -0.27, "volume_Å³": 17.5, "moment_μB": 0.0}, "moving_most_across_the_top": "the guest", "at_the_end": {"neighbours": {"N": {"count": 2, "shortest_Å": 2.46, "mean_Å": 2.47}, "W": {"count": 10, "shortest_Å": 2.57, "mean_Å": 2.93}}, "charge_e": -0.1, "volume_Å³": 18.5, "moment_μB": 0.0}, "jump_Å": 2.45, "neighbours_left_behind": 9, "other_atoms_that_moved_over_1_Å": ["W 3.1"], "band": [[0.0, 0.0], [0.1, 0.25], [0.5, 2.4], [0.9, 2.55], [0.8, 2.31], [0.9, 1.83], [1.4, 2.7], [1.9, 1.82], [2.0, 1.69], [2.0, 1.77], [2.5, 1.21]], "other_bands'_tops_eV": ["2.88", "6.06 (unfinished)", "7.15 (unfinished)"], "moved_with_spin": false, "rise_in_the_cell's_pressure_from_start_to_top_GPa": 0.93}}, {"cell": 2, "took_the_site_of_a_host_atom": "N", "solution_energy_eV": {"r²SCAN": 2.21, "PBEsol": 2.05, "RPBE": 2.15}, "barrier_eV": {"r²SCAN": 2.11, "PBEsol": 1.97, "RPBE": 1.94}, "top_over_the_element_eV": {"r²SCAN": 4.32, "PBEsol": 4.01, "RPBE": 4.09}, "end_over_start_eV": {"r²SCAN": 0.5, "PBEsol": 0.45, "RPBE": 0.53}, "log10_of_the_hop's_rate_per_s": {"100 °C": {"r²SCAN": -15.6, "PBEsol": -13.7, "RPBE": -13.3, "spread": 2.3}, "400 °C": {"r²SCAN": -2.7, "PBEsol": -1.6, "RPBE": -1.4, "spread": 1.3}}, "in_r²SCAN": {"start's_distance_from_the_void_Å": 1.3, "at_the_start": {"neighbours": {"W": {"count": 8, "shortest_Å": 2.62, "mean_Å": 2.85}}, "charge_e": -0.38, "volume_Å³": 20.4, "moment_μB": 0.0, "atoms_near": "W 1.68 -1.94 -0.51; W -0.71 0.49 2.51; N -2.46 1.02 -0.31; W -1.13 1.88 -1.63; W 1.71 0.38 -2.10; W -0.57 -2.04 1.89; W 1.57 2.33 0.44; W -1.24 -2.61 -0.56; N -1.06 -1.66 -2.44; N 1.35 1.43 2.58; N 3.04 -1.09 1.12; W -1.82 2.70 1.10; W -3.25 0.03 1.23; W -2.80 -0.48 -2.03"}, "host_atoms_displaced_over_1_Å_at_the_start": {"N": 2, "W": 1}, "rise_in_the_cell's_pressure_on_insertion_GPa": 5.23, "estimated_change_at_a_relaxed_volume_eV": {"solution_energy": -0.42, "barrier": -0.03}, "at_the_top": {"neighbours": {"N": {"count": 1, "shortest_Å": 2.54, "mean_Å": 2.54}, "W": {"count": 9, "shortest_Å": 2.64, "mean_Å": 2.91}}, "charge_e": -0.28, "volume_Å³": 19.8, "moment_μB": 0.0, "atoms_near": "N -2.24 1.18 -0.25; W 1.79 -1.90 -0.40; W -0.91 1.94 -1.69; W 0.49 0.01 2.75; W -1.17 -2.45 -0.68; W 1.45 2.37 0.36; W 1.86 0.58 -2.04; W -0.53 -2.17 1.78; N 2.62 -0.83 1.25; N -0.85 -1.53 -2.57; N 1.68 1.62 2.30; W -3.07 0.20 1.31; W -2.63 -0.40 -2.05; W -1.68 2.92 0.91"}, "moving_most_across_the_top": "W, 2.8 Å from the guest", "at_the_end": {"neighbours": {"W": {"count": 9, "shortest_Å": 2.57, "mean_Å": 2.78}}, "charge_e": -0.56, "volume_Å³": 19.5, "moment_μB": 0.0}, "jump_Å": 2.78, "neighbours_left_behind": 5, "other_atoms_that_moved_over_1_Å": ["W 2.3"], "band": [[0.0, 0.0], [0.1, 1.14], [0.2, 2.12], [0.4, 1.96], [0.6, 1.48], [0.5, 1.64], [0.3, 1.74], [1.4, 1.93], [2.4, 1.47], [2.7, 0.91], [2.8, 0.48]], "moved_with_spin": false, "rise_in_the_cell's_pressure_from_start_to_top_GPa": 0.21}}, {"cell": 3, "took_the_site_of_a_host_atom": "N", "solution_energy_eV": {"PBEsol": 0.15, "RPBE": 0.49}, "barrier_eV": {"r²SCAN": 0.55, "PBEsol": 0.4, "RPBE": 0.54}, "top_over_the_element_eV": {"PBEsol": 0.56, "RPBE": 1.03}, "end_over_start_eV": {"r²SCAN": -0.41, "PBEsol": -0.55, "RPBE": -0.47}, "log10_of_the_hop's_rate_per_s": {"100 °C": {"r²SCAN": 5.5, "PBEsol": 7.4, "RPBE": 5.6, "spread": 1.9}, "400 °C": {"r²SCAN": 9.0, "PBEsol": 10.1, "RPBE": 9.1, "spread": 1.1}}, "host_settled_in_another_run_by_eV": {"r²SCAN": 0.29}, "in_r²SCAN": {"start's_distance_from_the_void_Å": 2.5, "at_the_start": {"neighbours": {"W": {"count": 7, "shortest_Å": 2.6, "mean_Å": 2.87}}, "charge_e": -0.31, "volume_Å³": 23.8, "moment_μB": 0.0, "atoms_near": "W -0.71 -2.48 -0.35; W 1.17 1.64 -1.79; W 1.42 0.76 2.18; W -0.43 2.78 0.29; W 1.64 -1.03 -2.06; N 1.49 2.45 0.25; N -1.92 -1.80 1.30; W 1.88 -2.45 0.65; N -0.73 2.55 -1.76; W -3.03 -1.13 -0.47; N -3.33 0.71 0.03; N -1.94 -1.93 -2.06; W -0.30 -2.48 2.39; N -1.80 2.61 1.66"}, "host_atoms_displaced_over_1_Å_at_the_start": {"N": 5, "W": 6}, "rise_in_the_cell's_pressure_on_insertion_GPa": 5.38, "estimated_change_at_a_relaxed_volume_eV": {"solution_energy": -0.46, "barrier": 0.09}, "at_the_top": {"neighbours": {"W": {"count": 7, "shortest_Å": 2.62, "mean_Å": 2.87}}, "charge_e": -0.28, "volume_Å³": 23.6, "moment_μB": 0.0, "atoms_near": "W 2.00 1.43 -0.91; W 0.20 -2.60 0.57; N 0.17 2.50 -1.04; W -2.28 -1.46 0.38; W 0.25 2.50 1.11; N -1.16 -2.31 -1.20; N -2.72 0.38 1.01; W 2.43 -1.30 -1.09; W 2.29 0.02 2.07; N -1.12 -2.04 2.17; N 2.20 2.11 1.11; W -1.78 2.52 -1.12; W 0.46 -2.58 -2.37; N -1.01 2.30 2.57"}, "moving_most_across_the_top": "the guest", "at_the_end": {"neighbours": {"N": {"count": 1, "shortest_Å": 2.53, "mean_Å": 2.53}, "W": {"count": 7, "shortest_Å": 2.73, "mean_Å": 2.87}}, "charge_e": -0.16, "volume_Å³": 23.0, "moment_μB": 0.0}, "jump_Å": 2.15, "neighbours_left_behind": 3, "other_atoms_that_moved_over_1_Å": ["N 1.3"], "band": [[0.0, 0.0], [0.5, 0.34], [1.2, 0.59], [1.9, 0.29], [2.2, 0.38], [2.2, 0.18], [2.2, -0.14], [2.1, -0.44]], "other_bands'_tops_eV": ["0.59"], "moved_with_spin": false, "rise_in_the_cell's_pressure_from_start_to_top_GPa": -0.57}}, {"cell": 3, "solution_energy_eV": {"r²SCAN": -0.21, "PBEsol": -0.85, "RPBE": -0.05}, "barrier_eV": {"r²SCAN": 1.57, "PBEsol": 1.64, "RPBE": 1.56}, "top_over_the_element_eV": {"r²SCAN": 1.36, "PBEsol": 0.8, "RPBE": 1.52}, "end_over_start_eV": {"r²SCAN": 0.84, "PBEsol": 0.94, "RPBE": 0.85}, "log10_of_the_hop's_rate_per_s": {"100 °C": {"r²SCAN": -8.3, "PBEsol": -9.3, "RPBE": -8.2, "spread": 1.1}, "400 °C": {"r²SCAN": 1.4, "PBEsol": 0.8, "RPBE": 1.4, "spread": 0.6}}, "in_r²SCAN": {"start's_distance_from_the_void_Å": 1.3, "at_the_start": {"neighbours": {"W": {"count": 9, "shortest_Å": 2.69, "mean_Å": 2.89}}, "charge_e": -0.39, "volume_Å³": 21.2, "moment_μB": 0.0, "atoms_near": "W 1.28 -2.03 -1.21; W -0.68 2.57 0.77; W -0.28 2.04 -1.89; W -2.76 -0.08 0.75; W 2.08 1.37 1.45; W -0.17 -2.57 1.30; W -1.67 -2.12 -1.01; W 2.23 -1.50 1.40; W 0.61 -0.15 3.17; N -2.22 -2.14 1.13; W -2.56 0.03 -2.39; N -2.77 2.03 1.08"}, "host_atoms_displaced_over_1_Å_at_the_start": {"N": 7, "W": 4}, "rise_in_the_cell's_pressure_on_insertion_GPa": 2.56, "estimated_change_at_a_relaxed_volume_eV": {"solution_energy": -0.1, "barrier": -0.03}, "at_the_top": {"neighbours": {"W": {"count": 9, "shortest_Å": 2.61, "mean_Å": 2.87}}, "charge_e": -0.49, "volume_Å³": 20.8, "moment_μB": 0.0, "atoms_near": "W -2.41 -0.09 -1.01; W -0.11 1.50 2.15; W 2.14 1.66 0.39; W 2.21 -1.59 -0.63; W 0.41 -2.21 1.67; W 0.52 -0.44 -2.75; W -0.85 -2.56 -0.89; N 0.87 -2.35 -1.95; N 3.13 -0.17 0.68; W -2.61 1.56 1.18; W -0.51 3.26 -0.20; N -0.66 2.55 -2.02; W -1.52 -0.43 3.18"}, "moving_most_across_the_top": "W, 2.6 Å from the guest", "at_the_end": {"neighbours": {"W": {"count": 10, "shortest_Å": 2.64, "mean_Å": 2.95}}, "charge_e": -0.42, "volume_Å³": 20.7, "moment_μB": 0.0}, "jump_Å": 2.46, "neighbours_left_behind": 4, "other_atoms_that_moved_over_1_Å": ["W 2.5", "N 1.9", "W 1.1"], "band": [[0.0, 0.0], [0.1, 0.5], [0.5, 0.13], [0.3, 0.43], [0.8, 0.74], [1.4, 0.73], [1.9, 1.3], [2.1], [2.3, 1.3], [2.4, 1.16], [2.5, 0.72]], "other_bands'_tops_eV": ["1.71 (unfinished)", "1.98 (unfinished)", "2.29 (unfinished)", "6.27 (unfinished)"], "moved_with_spin": false, "rise_in_the_cell's_pressure_from_start_to_top_GPa": 0.34}}], "run_times": ["a search for paths on the learned potential PET-MAD-S 1.6 (101 atoms): 5,037 s on 16 vCPUs (AMD EPYC).", "r²SCAN relaxations and elastic bands in our DFT code, for a guest in a void, 20 runs (101 atoms): 32 to 131 s each on one H100.", "searches for saddles and their ends with a learned potential, and not DFT, 9 runs (101 atoms): 29 to 113 s each on one shared H100.", "searches for lower electronic states, and single points in r²SCAN, PBEsol and RPBE, in our DFT code, 6 runs (101 atoms): 79 to 104 s each on one H100.", "a search for paths on the learned potential PET-MAD-S 1.6, 5 runs (101 atoms): 617 to 1,616 s each on 4 vCPUs (AMD EPYC, AMD EPYC 9755, Intel Xeon).", "r²SCAN relaxation of an element's crystal in our DFT code (2 atoms): 18 s on 8 vCPUs (AMD EPYC).", "PBEsol relaxation of an element's crystal in our DFT code (2 atoms): 12 s on 8 vCPUs (AMD EPYC).", "RPBE relaxation of an element's crystal in our DFT code (2 atoms): 16 s on 8 vCPUs (AMD EPYC).", "searches for lower electronic states, and single points in r²SCAN, PBEsol and RPBE, in our DFT code, 3 runs (100 atoms): 28 to 32 s each on one H200."]}